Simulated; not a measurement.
{"formula": "Ti6In2S", "space_group": "P-62m", "property": "magnetic moments under pressure", "method": {"name": "r²SCAN, from cells of slightly less and more volume with the shape and atoms relaxed, at 0 K", "program": "dft", "known_error": "In our tests of r²SCAN on three strongly magnetic metals, the net moment's fall with pressure was within 12% of the measured one in two of them, but three times too small in YFe₂, and in 29 crystals whose d ln m/d ln V was 1 or more, another meta-GGA found no magnetic order in half, and typically differed by a factor of two in the rest."}, "caution": "The crystal's structure or ground state is in some doubt; see the notes after the results.", "structure": {"cell": {"a": 7.437, "c": 3.26}, "sites": [["Ti", "3f", 0.2443, 0, 0], ["Ti", "3g", 0.64, 0, 0.5], ["In", "2c", "1/3", "2/3", 0], ["S", "1b", 0, 0, 0.5]], "relaxed_in": "r²SCAN", "starting_structure": "a calculated one from the Alexandria database"}, "values": {"log_moment_slope_with_log_volume": 3.62, "hydrostatic_bulk_modulus_GPa": 116}, "ground_state": {"method": "r²SCAN", "program": "dft", "energy_above_hull_meV_per_atom": 28, "magnetic_order": "antiferromagnetic"}, "notes_on_the_results": {"notes": ["With 2% less and more volume (steps of 0.02 in ln V), and the shape and atoms relaxed, in the same magnetic order, the pressure changes by +2.43 and −2.22 GPa, which is a bulk modulus of 116 GPa. Each 1% of volume changes a by 0.35% and c by 0.30%.", "The integral of the spin density's size, which is 0.26 μB per atom, changes by −7.24% when squeezed and by +7.24% when stretched, so d ln m/d ln V is 3.62.", "The remaining notes are on the crystal's structure and ground state.", "DFT often gives a metal weak moments that the real one lacks, so this one's may not be real."]}, "run_times": {"this_property": ["r²SCAN relaxation in a fixed cell, 7 runs (18 atoms, 392 k-points, spin-polarised): from 27 s (1 step) to 2.3 min (4 steps) on 16 vCPUs, summing to 7.6 min."]}}